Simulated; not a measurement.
{"formula": "Y2Mn3Sb3O14", "space_group": "C2/m", "property": "effective masses", "method": {"name": "r²SCAN+U without spin–orbit coupling or phonons, as the bare bands' conductivity masses, averaged over each edge's carriers at 300 K", "program": "The DFT code and BoltzTraP2 26.3.1"}, "notes": ["A carrier's mass is the harmonic mean over directions.", "The distance to the next band is the least at one k-point, among the states within 0.1 eV of the edge.", "A density-of-states mass is that of one band with both spins which would hold as many carriers.", "The moments are held in their order, which a real crystal may have lost at 300 K. Another order, even of nearly the same energy, can halve or double a heavy mass.", "These masses can depend strongly on the U, and with the same U two codes differed by a quarter in one of our tests. Real carriers in such a crystal may hop as small polarons, which are left out.", "Coordinates of k are in the reciprocal axes of the conventional cell.", "The remaining notes are on the crystal's structure and ground state.", "In our tests on oxides of divalent Mn or Ni, the gap in r²SCAN with a U was mostly too narrow, by up to 1.8 eV.", "r²SCAN+U can choose the wrong magnetic order, or give one to a crystal that really has none."], "caution": "Some of these results are doubtful; see the notes after them.", "structure": {"cell": {"a": 12.189, "b": 7.268, "c": 7.208, "beta": 123.96}, "sites": [["Y", "4e", 0.25, 0.25, 0], ["Mn", "2a", 0, 0, 0], ["Mn", "2c", 0, 0, 0.5], ["Mn", "2d", 0, 0.5, 0.5], ["Sb", "2b", 0, 0.5, 0], ["Sb", "4f", 0.25, 0.25, 0.5], ["O", "4i", 0.1163, 0, 0.8695], ["O", "4i", 0.1732, 0, 0.4385], ["O", "4i", 0.4072, 0, 0.1445], ["O", "8j", 0.123, 0.294, 0.1759], ["O", "8j", 0.1287, 0.304, 0.5887]], "relaxed_in": "r²SCAN+U (U = 1.7 eV on Mn)", "starting_structure": "a calculated one from the Alexandria database"}, "values": {"electron_mass_mₑ": 3.3, "electron_masses_by_direction_mₑ": {"normal to the bc plane": 1.9, "along b": 2.9, "along c": 35}, "electron_density_of_states_mass_mₑ": 5.2, "effective_density_of_conduction_states_at_300_K_per_cm3": 3e+20, "conduction_bottom_at": "zone-boundary point k = (0.5, 0.5, 0)", "distance_to_the_next_conduction_band_of_its_spin_eV": 1.35, "distance_to_the_conduction_bottom_of_the_other_spin_eV": 0.46, "hole_mass_mₑ": 3.8, "hole_masses_by_direction_mₑ": {"at 3° from c": 2.3, "at 3° from the normal to the bc plane": 4.8, "along b": 7.0}, "hole_density_of_states_mass_mₑ": 2.4, "effective_density_of_valence_states_at_300_K_per_cm3": 9.2e+19, "valence_top_at": "zone-boundary point k = (1, 0, 0)", "distance_to_the_next_valence_band_of_its_spin_eV": 0.3, "distance_to_the_valence_top_of_the_other_spin_eV": 0.46}, "ground_state": {"method": "r²SCAN+U", "program": "dft", "energy_above_hull_meV_per_atom": 9, "magnetic_order": "ferrimagnetic", "kind_of_order_is_decided_in_this_method": false}, "notes_on_the_results": {"notes": ["The gap of these bands, 1.42 eV, is well under HSE06's, 2.81, but HSE06 can overstate the gaps of such compounds, so either may be the nearer.", "The remaining notes are on the crystal's structure and ground state.", "The magnetic order is undecided, since the lowest states are too close to rank with confidence.", "The gap depends on the order: in r²SCAN+U and on the same k-points, another state, with opposed spins and no net moment, has a gap that is 0.08 eV wider."], "on_the_method": {"known_error": "We have no test on magnets or on bands as narrow as its electrons' and holes', whose masses depend strongly on the functional and the U, and whose real carriers often hop as small polarons."}}, "run_times": {"this_property": ["r²SCAN+U single point with band energies, 5 runs (22 atoms, 144 k-points, spin-polarised): from 25 s (bands at 57 k-points) to 88 s (bands at 320 k-points) on 16 vCPUs (AMD EPYC), summing to 5.5 min.", "BoltzTraP2, band interpolation and Boltzmann transport (22 atoms, 5 bands, 575 irreducible k-points): 5 s on 4 vCPUs (AMD EPYC).", "Together these used 89 vCPU-minutes."]}}